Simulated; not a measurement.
{"formula": "Hf2MnCo3", "space_group": "P6_3/mmc", "property": "magnetocrystalline anisotropy and orbital moments", "method": {"name": "r²SCAN with spin–orbit coupling, in the projected form, by second variation, summed by tetrahedra, without the spins' canting", "program": "dft", "known_error": "On 20 ferromagnetic metals in our tests, given their measured structures and orders, it had the measured easy direction for 16 and the anisotropy constant within a factor of two for 10, but another order can reverse its sign. r²SCAN has no unique form for spins that can tilt. On 60 random magnets with small cells, in the DFT code but with smearing, older PAW data and coarser k-meshes, the spin–orbit part in its multicollinear form, which we trust less, differed from the projected form's by a median of 21%, and had the other sign for 6."}, "notes": ["With so heavy an element, second variation can be a third off a self-consistent result.", "The anisotropy is for 0 K, and includes the dipolar energy. We haven't tested the orbital moments against measurements.", "The remaining notes are on the crystal's structure and ground state.", "r²SCAN puts the magnetic metals Cr, Fe and Co too low in energy beside many of their compounds, so one that has been made can seem unstable, most of all where that element is among its competing phases.", "r²SCAN can give a metal moments that are too large, or that the real one lacks, and can choose the wrong order."], "caution": "The crystal's structure or ground state is in some doubt; see the notes after the results.", "structure": {"cell": {"a": 4.985, "c": 7.827}, "sites": [["Hf", "4f", "1/3", "2/3", 0.0574], ["Mn", "2a", 0, 0, 0], ["Co", "6h", 0.8298, 0.6596, 0.25]], "relaxed_in": "r²SCAN", "starting_structure": "a calculated one from the Alexandria database"}, "values": {"anisotropy_constant_MJ_per_m3": -1.8, "anisotropy_energy_meV_per_magnetic_atom": -0.24, "easy_plane_at_right_angles_to": "c", "direction_is_clear_of_the_k_point_error": true, "field_that_turns_it_out_of_the_plane_T": 6.5, "spin_magnetisation_T": 0.69, "orbital_moments_μB": {"spins along c": {"Hf": -0.053, "Mn": -0.003, "Co": 0.109}, "spins along a": {"Hf": -0.034, "Mn": 0.014, "Co": 0.093}}}, "ground_state": {"method": "r²SCAN", "program": "dft", "energy_above_hull_meV_per_atom": 99, "magnetic_order": "ferromagnetic"}, "notes_on_the_results": {"notes": ["Spin–orbit coupling is added to the collinear state by second variation. In r²SCAN the spin moments within atomic spheres are Hf −0.37, Mn 2.83, Co 1.31 μB. The magnetic atoms are taken to be those of Mn and Co.", "The spins lie in the plane at right angles to c. Along c they cost 0.236 meV per magnetic atom more, so K = −1.80 MJ/m³, to within about 0.06 from the k-points and how they are summed.", "In meV per magnetic atom, the energy along a less that along c is made of −0.238 from spin–orbit coupling in second variation with smearing, −0.016 from removing the smearing and +0.018 from the dipolar fields between the atoms (without a sample's shape). Half the change in each element's spin–orbit energy is Hf −0.381, Mn −0.064, Co +0.199. That splits what two elements cause together equally between them, and would add up to the first part if second order were exact.", "Orbital moments are means over a site's atoms, projected on orthogonalised (Löwdin) atomic orbitals, in second variation, and positive where parallel to the atom's spin.", "As a magnet it has no easy axis, and so no magnetic hardness.", "The dipolar part is summed over the spin density of the run without spin–orbit coupling. It leaves out each atom's field on itself, taking an atom to be all the points that lie nearest to it. With touching spheres as the atoms, it would be +0.017 meV per magnetic atom, in place of +0.018.", "In its projected form, r²SCAN sees the spin density only along the direction that is being tested, so a tilt of the spins away from that direction has no exchange field. Symmetry lets the spins cant when they lie along some of these directions. The projected form leaves out the energy of that canting, which can exceed the whole anisotropy, and reverse its sign.", "The finest k-mesh has 8,640 points. The directions' energies are summed on it by tetrahedra, which have no smearing but converge more slowly with the k-mesh. The density, the spin and orbital moments and the elements' shares have a Gaussian smearing of 0.1 eV. The PAW data and the cutoff, of 561 eV, are the defaults of the DFT code.", "The remaining notes are on the crystal's structure and ground state.", "Another structure of this formula, one from Alexandria in space group R-3m, lies 28 meV per atom below the crystal."]}, "run_times": {"this_property": ["r²SCAN single point (12 atoms, 320 k-points, spin-polarised): 35 s on 4 vCPUs (Intel Xeon).", "NumPy and SciPy, dipolar sum over the spin density: 5 s on 4 vCPUs (Intel Xeon).", "r²SCAN single point with force-theorem magnetic anisotropy, continued from the converged state, 2 runs (12 atoms, 320 k-points, spin-polarised): 5.1 min (2,560-point k-mesh for the non-self-consistent bands) and 12 min (8,640-point k-mesh for the non-self-consistent bands) on 4 vCPUs (Intel Xeon).", "Together these used 73 vCPU-minutes."]}}